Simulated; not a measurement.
{"formula": "ScHf2Zr3N6", "space_group": "C2/m", "property": "surface energy and work function", "of": {"face": "(1 3 1)", "termination": "ScHf2Zr3N6, with ScHf2Zr3N6 at 2.27 Å beneath it as cut"}, "method": {"name": "r²SCAN on a slab", "program": "dft", "known_error": "In our r²SCAN tests, work functions were 0.2 eV too low on average and up to 0.7 (37 faces of 16 crystals), and five elements' mean surface energies within 21% of measurement; compounds' are untested."}, "notes": ["The surface stress is rough: in our test on one face of a metal, it went from 0.8 to 1.9 N/m with the mesh and the thickness.", "The slab is bare and stoichiometric. A learned potential (PET-OMat) chose its cut and starting positions, from which r²SCAN relaxed it. A reconstruction may have been missed, and no other thickness was tried.", "The values leave out spin–orbit coupling."], "values": {"surface_energy_J_per_m2": 1.62, "work_function_eV": 2.04, "tensile_surface_stress_averaged_over_directions_N_per_m": 3.8, "outer_atoms_move_out_from_slab_middle_A": {"N": 0.04, "Zr": -0.11, "Hf": -0.12, "Sc": -0.06}}, "structure": {"cell": {"a": 5.562, "b": 9.629, "c": 5.593, "beta": 109.36}, "sites": [["Sc", "2a", 0, 0, 0], ["Hf", "4g", 0, 0.3337, 0], ["Zr", "2d", 0, 0.5, 0.5], ["Zr", "4h", 0, 0.1635, 0.5], ["N", "4i", 0.2542, 0, 0.7616], ["N", "8j", 0.2478, 0.1675, 0.2422]], "relaxed_in": "r²SCAN", "starting_structure": "a calculated one from the Alexandria database", "slab": {"atoms": 60, "thickness_A": 11.4, "surface_cell": {"a": 7.2, "b": 9.1, "gamma": 108.7}}}, "ground_state": {"method": "r²SCAN", "program": "dft", "energy_above_hull_meV_per_atom": 23, "magnetic_order": "none"}, "notes_on_the_results": {"notes": ["The cut breaks 12.9 Hf–Zr (3.22 to 3.24 Å), 9.7 Zr–N (2.29 to 2.31 Å), 9.7 Zr–Zr (3.15 to 3.24 Å), 6.4 Hf–N (2.24 to 2.25 Å), 6.4 Sc–Hf (3.21 Å), 6.4 Sc–Zr (3.21 to 3.22 Å), 3.2 Hf–Hf (3.20 to 3.21 Å) and 3.2 Sc–N (2.26 Å) bonds per nm², for the two new faces together."]}, "run_times": {"this_property": ["The learned potential PET-OMat, first guess at the structure, which DFT may not use (12 atoms): 7 s on 4 vCPUs (Intel Xeon).", "The learned potential PET-OMat, screening and relaxations of candidate slabs, 3 runs (at most 112 atoms): from 15 s (1 face) to 4.0 min (17 faces) on 16 vCPUs (AMD EPYC), summing to 5.0 min.", "r²SCAN relaxation in a fixed cell, 4 runs (cell with vacuum): from 87 s (60 atoms, 24 k-points, 6 steps) to 2.6 min (60 atoms, 20 k-points, 7 steps) on 16 vCPUs (Intel Xeon), summing to 8.0 min.", "r²SCAN single point, 8 runs: from 76 s (12 atoms, 1,392 k-points) to 2.9 min (48 atoms, 60 k-points, cell with vacuum) on 16 vCPUs (Intel Xeon), summing to 16 min.", "Together these used 7.8 vCPU-hours.", "These runs were for 4 cuts of its faces together."]}}